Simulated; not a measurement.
{"formula": "Rb2MoIBr5", "space_group": "I4mm", "property": "magnetic ground state among collinear orders", "method": {"name": "r²SCAN+U+rVV10 (U = 2.7 eV on Mo)", "program": "dft", "known_error": "On oxides and halides with a U in our tests, it told rightly whether a magnet has a net moment or is an antiferromagnet in 158 of 184, missed measured ordered moments by 0.3 μB on average, and gave an order to 10 of 11 that really have none. Its competing phases and elements may have used any of our builds. Put on one zero, their energies agreed within 0.13 meV per atom in nine of ten, but about one magnetic run in fifty ended in another state."}, "notes": ["The moments are spins alone, and a site's is that within a sphere whose radius is about 0.4 of its atom's shortest bond. That holds only a third to three quarters of a 4d or 5d ion's spin.", "The values with spin–orbit coupling rest on a further run, with no atom moved and the spins started along c. All the others leave it out.", "The ground state's two gaps alone don't show whether spin–orbit coupling has inverted the bands."], "caution": "Some of these results are doubtful; see the notes after them.", "structure": {"cell": {"a": 7.367, "c": 11.134}, "sites": [["Rb", "4b", 0, 0.5, 0], ["Mo", "2a", 0, 0, 0.2494], ["I", "2a", 0, 0, 0.4997], ["Br", "2a", 0, 0, 0.0149], ["Br", "8c", 0.2438, 0.2438, 0.2512]], "relaxed_in": "r²SCAN+U+rVV10 (U = 2.7 eV on Mo)", "starting_structure": "a calculated one from the Alexandria database"}, "values": {"magnetic_order": "antiferromagnetic", "kind_of_order_is_decided_in_this_method": true, "net_moment_μB_per_formula_unit": 0.0, "site_moments_μB": {"Mo": [1.59, -1.59]}, "with_spin_orbit": {"sizes_of_spin_moments_μB": {"Mo": 1.59}}, "without_it_on_the_same_k_points": {"sizes_of_spin_moments_μB": {"Mo": 1.59}}, "list_of_orders": [{"order": "the ground state's order (spins opposed in none of the Mo–Mo pairs at 7.37 Å and all at 7.62 Å)", "energy_meV_per_magnetic_atom": -5.1}, {"order": "spins opposed in all of the Mo–Mo pairs at 7.37 Å and half at 7.62 Å", "energy_meV_per_magnetic_atom": -3.2}, {"order": "spins opposed in half of the Mo–Mo pairs at 7.37 Å and half at 7.62 Å", "energy_meV_per_magnetic_atom": -2.9}, {"order": "parallel spins", "energy_meV_per_magnetic_atom": 0}]}, "ground_state": {"method": "r²SCAN+U+rVV10", "program": "dft", "energy_above_hull_meV_per_atom": 65}, "notes_on_the_results": {"notes": ["By their coarse meshes of k-points, the list's energies can be several meV off.", "Spins are parallel out to 7.37 Å, and opposed in all of the Mo–Mo pairs at 7.62 Å and in none at 10.42 Å. The spins form alternating (001) layers, 5.6 Å apart. With its spins parallel, the net moment is 2.00 μB per formula unit, which counts the spin outside the spheres too.", "This is the lowest state found from five collinear starts. The list's distances and energies, per Mo, are from rougher runs with fewer k-points, on the structure relaxed from parallel spins. With the full k-points, and relaxed only where that promised a gain, this state lies 5.1 meV per Mo below parallel spins. Relaxing this order promised next to no gain, so its structure is the one to which the parallel start relaxed. The list leaves out the state without moments, which lies at +1753.", "The electrons with a U may settle in several states, and this is the lowest that a search found in this cell.", "The gap in r²SCAN+U+rVV10 may be too narrow, but a U on Mo or W can also open a gap in a crystal that is really a metal."]}}